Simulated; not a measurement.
{"title": "Selective deposition: a molecule's loss from a full layer of PhNMe₂ [N,N-dimethylaniline] on bare W(110), by H₂ [hydrogen]", "notation": "A star marks what is bound to the surface. Where an atom or a bond is called the face's, it may be the layer's.", "scope": "Only a few sorts of loss were searched, and “the by-product” is whatever leaves the layer. The co-reactant has to react within the layer. Any that splits elsewhere on the metal and diffuses in is left out. No other isomer of what leaves was searched.", "series": [{"series": "Selective deposition: a molecule's loss from a layer of PhNMe₂ [N,N-dimethylaniline] on each surface, by H₂ [hydrogen]", "what_changes": "the surface"}, {"series": "Selective deposition: a molecule's loss from a layer of each inhibitor on bare W(110), by H₂ [hydrogen]", "what_changes": "the inhibitor"}, {"series": "Selective deposition: a molecule's loss from a layer of PhNMe₂ [N,N-dimethylaniline] on bare W(110), by each co-reactant", "what_changes": "the co-reactant"}], "method": {"slab": "The slab was cut from the bulk crystal, with 4 atomic layers. The lowest 2 are held at the bulk's places. Its pattern was then repeated in a wider cell. It carries a layer of C₈H₁₀N from PhNMe₂, held by C–W and N–W bonds (PhNMe₂ → C₈H₁₀N* + ½ H₂), with 3 in the cell, or 2.0 per nm². Learned potentials proposed that packing, and it's full by our own criterion. For each sort of loss up to three molecules were tried, from the half that the potential finds better held (or the nearest pairs, for a disulfide), and the easiest is given. A weaker one may go sooner, and the last ones later. For this record DFT relaxed all but the 42 held atoms of the slab's 141 (W₈₄C₂₄H₃₀N₃), in a periodic cell of 12.94 by 12.94 Å at 118° (1.48 nm²) that is 27.5 Å high.", "dft": "Plane-wave PAW DFT, with a cutoff of 510 eV (around which the plane waves fade out), a 2×2 mesh of k-points shifted from Γ by 0.5 and 0.5 of a step, Gaussian smearing of 0.2 eV and a dipole correction. Each gas is one molecule in a box, at the same cutoff. Structures were converged on r²SCAN+rVV10's own forces, to 0.03 eV/Å unless a doubt says otherwise, by our optimiser, in which a learned potential only chooses the next point. Each energy is then a single point with a search for lower electronic states, magnetic ones included. The values in optB88-vdW, rev-vdW-DF2 and RPBE are such single points on r²SCAN+rVV10's structures, and not those methods' own minima or saddles. RPBE has no dispersion term, so can put a state that dispersion binds, as it does a large adsorbed molecule, far too high.", "search_for_poses": "The bound state is the lowest unreacted one that the searches for reactions met, so only places near the reacting sites were tried.", "search_for_reactions": "The sorts of reaction were chosen by rule, from the molecule's groups and the face's sites. Each was searched with the potential PET-MAD (PET-MAD-S 1.6, learned from r²SCAN without spin), with D3(BJ) added, from many docked starts at a few sites of each kind, by climbing from half-made bonds and by driving them. DFT followed the likeliest paths of the likeliest sorts, going by their tops and by how firmly their products are held. A product is its own path's, and a lower one may lie at another site. A saddle has a negative curvature in DFT, and was followed down on both sides. No barrier was searched for between the gas, the bound state and a path's own start. A lower path, or another reaction altogether, may exist.", "warnings": "The optimiser's points go through the program's interface for dynamics, which can warn of a trajectory's energy whenever the search jumps to an unrelated structure. A real change of electronic state at a given structure shows against its single point, and is then listed as a doubt.", "states": "All of these are r²SCAN+rVV10's, unless a key names another method. An atom's number is its place in the cell, and a bonded neighbour is any atom within about 1.3 times the sum of the covalent radii, which at a saddle can be a mere contact. Energies count from the surface before the step, with any arriving gas far away. An imaginary wavenumber is from DFT's curvature along a direction that the optimiser's model gave, so its size is a lower limit. Where a molecule has no bound empty level, its LUMO is a state of its box. The dipole is the whole cell's, and is positive where its positive end is on top. Lists of vibrations hold the other atoms still, and so can give a smaller imaginary one. Positions are those of the molecule and the atoms that hold it, with the vacuum along +z."}, "known_errors": ["This method's transition states missed our check against measurements: r²SCAN+rVV10 put 18 of 19, mostly of small molecules on silicon and metals, lower against the gas than experiments do, and was off by 0.38 eV on average (76% of their mean size, or 3.7 decades in a rate at 250 °C), and rev-vdW-DF2 by 0.30 eV (59%). A second check judged r²SCAN+rVV10's mean errors by pass marks that we fixed beforehand. Its measurements are mostly of small molecules, and its desorptions mostly of weakly bound ones, near 200 K. The 55 free-energy barriers to desorption from metals were 22% off, mostly too high, which passes, but is no better than guessing one value for all (rev-vdW-DF2 was 30% off, mostly too low, and misses). Without Au and Ag r²SCAN+rVV10's error is 32%, which would miss. The 31 on bare oxides and graphite were 18% off, which passes (rev-vdW-DF2 was 29% off, and misses). The 20 prefactors of desorption were 1.5 decades off, mostly too high, which only just passes, but is no better than guessing one value for all. The 16 free-energy barriers to a first reaction on metals were 26% off, mostly too low, which misses (rev-vdW-DF2 was 26% off, mostly too low, and misses). The 14 free-energy barriers to a layer's decomposition on metals were 51% off, mostly too high, which misses, and is no better than guessing one value for all (rev-vdW-DF2 was 50% off, and misses). The worst was four times too high, in a perfect layer that left its fragments no free site, and 3 more layers gave no value. The 10 chances that a precursor reacts at a collision were 4.2 decades off, too high in 8, which misses, and is no better than guessing one value for all (rev-vdW-DF2 was 4.0 decades off, too high in 8, and misses). About half of those references are our estimates from the dose that saturates a face, whereas the calculation is for its best site. The 12 chances that H₂ or CH₄ reacts at a collision with a metal were 1.6 decades off, too high in 12, which passes (rev-vdW-DF2 was 1.0 decades off, too high in 10, and passes). The 43 full layers' densities were 27% off, which misses. On metals the outcome was right for 42 of 43 molecules that react on heating, and 18 of 27 that leave whole, which misses. Another 5 of its slowest cases hadn't ended. No rate was checked for a precursor of Mo, Ru or Hf, on a native oxide, or for any precursor on a layer.", "Outside the rates, energies are electronic ones, extrapolated to no smearing, with no zero-point, thermal or entropy terms and no spin–orbit coupling. They hold for this slab and coverage, and the slab's size wasn't varied for this case.", "The layer is one small, perfect patch, and its neighbours' rearranging adds noise to every energy. A molecule beside a gap, a step or an earlier loss may go much sooner. One that has made further bonds to the face or to its neighbours, which this layer leaves out, may go much later.", "These are calculated steps on ideal slabs, and no forecast of whether or where a film grows, even where the methods agree. A rule that we built on such steps called 22 of 50 published cases of selective deposition rightly (44%), where always saying “no selectivity” gets 25."], "doubts": ["Some of these results are doubtful; see the notes after them."], "binding": {"value": {"quantity": "adsorption energy, which is negative where it binds. With its sign turned it's the barrier to desorption, if none lies in the way of adsorption"}, "held_by": "no bond or hydrogen bond, going by distances", "shortest_distances_Å": {"its H to the face's H": 2.4}, "states": {"the surface alone": {"bonded_neighbours_Å": {"H102": "C92 1.11", "H115": "C106 1.09"}, "bader_charges_e": {"H102": -0.03, "H115": 0.02}, "work_function_eV": 2.73, "dipole_e_Å": 1.9}, "the free molecule": {"bonded_neighbours_Å": {"H142": "H143 0.74"}, "bader_charges_e": {"H142": 0.0}, "homo_lumo_gap_eV": {"r²SCAN+rVV10": 10.91}}, "the bound molecule": {"bonded_neighbours_Å": {"H102": "C92 1.11", "H115": "C106 1.09", "H142": "H143 0.75"}, "bader_charges_e": {"H102": -0.03, "H115": 0.02, "H142": 0.0, "sum over the atoms from the gas": -0.01}, "work_function_eV": 2.72, "dipole_e_Å": 1.91}}, "vibrations": {"method": "r²SCAN+rVV10, harmonic, with imaginary wavenumbers written as negative", "moving_atoms": "H2", "zero_point_energy_less_the_reactants_eV": 0.05, "wavenumbers_per_cm": [4349, 305, 215, 179, 125, 88]}, "positions_Å": "C92 -3.45 0.50 14.61; H102 -4.52 0.46 14.88; C106 -5.43 5.26 15.92; H115 -5.71 4.22 15.78; H142 -5.86 1.90 16.37; H143 -5.82 1.84 17.11"}, "reactions": [{"sort": "the group's replacement by the co-reactant", "equation": "C₈H₁₀N* + H₂ → PhNMe₂ + H*", "reacting_bonds": {"where_the_path's_search_began": "at a W atom bonded to one C and ten W, for the second molecule that was tried", "bonds_to_form": ["H143–C85"], "bonds_to_break": ["H142–H143"], "pairs_that_the_search_drew_together": ["H142–W77"], "bonds_free_to_break_or_stay": ["C85–W77", "C85–W81", "C85–W82", "N86–W81", "C88–W76", "C88–W81", "C89–W80", "C90–W75", "C90–W80", "C91–W75", "C92–W72", "C92–W75", "C92–W76", "C93–W76"]}, "outcome": "Three saddles were found on the path.", "doubts": ["Some of these results are doubtful; see the notes after them."], "values": [{"quantity": "barrier, from the bound molecule to the highest saddle"}, {"quantity": "energy of the highest saddle, from the reactants apart", "eV": {"r²SCAN+rVV10": 0.33, "optB88-vdW": 0.57, "rev-vdW-DF2": 0.45, "RPBE": 0.77}, "agreement": "The slab's 3 methods with dispersion agree on the sign, and span 0.24 eV, or 73% of r²SCAN+rVV10's value. RPBE, without dispersion, has the same sign as r²SCAN+rVV10."}, {"quantity": "largest rise to a saddle on the path itself, between the two states that give it in r²SCAN+rVV10", "definition": "The energy of saddle 3 less that of intermediate 1. It's the path's largest rise from a minimum to a later saddle.", "eV": {"r²SCAN+rVV10": 1.86, "optB88-vdW": 1.85, "rev-vdW-DF2": 1.78, "RPBE": 1.75}, "agreement": "The slab's 3 methods with dispersion span 0.08 eV, or 4% of r²SCAN+rVV10's value."}, {"quantity": "energy of the path's end, from the reactants apart", "eV": {"r²SCAN+rVV10": -1.33, "optB88-vdW": -1.1, "rev-vdW-DF2": -1.14, "RPBE": -0.77}, "agreement": "The slab's 3 methods with dispersion agree on the sign, and span 0.23 eV, or 17% of r²SCAN+rVV10's value. RPBE, without dispersion, has the same sign as r²SCAN+rVV10."}, {"quantity": "reaction energy with the by-product in the gas, from the reactants apart", "eV": {"r²SCAN+rVV10": 2.08, "optB88-vdW": 1.5, "rev-vdW-DF2": 1.77, "RPBE": -0.98}, "agreement": "The slab's 3 methods with dispersion agree on the sign, and span 0.58 eV, or 28% of r²SCAN+rVV10's value. RPBE, without dispersion, has the opposite sign to r²SCAN+rVV10."}], "states": [{"state": "the path's start", "is": "a minimum", "energy_eV": -0.07, "lengths_Å": {"H143–C85": 5.76, "H142–H143": 0.75, "H142–W77": 5.37, "C85–W77": 2.36, "C85–W81": 2.63, "C85–W82": 2.33, "N86–W81": 2.22, "C88–W76": 2.45, "C88–W81": 2.53, "C89–W80": 2.27, "C90–W75": 2.5, "C90–W80": 2.5, "C91–W75": 2.16, "C92–W72": 2.66, "C92–W75": 2.61, "C92–W76": 2.36, "C93–W76": 2.21}, "bonded_neighbours_Å": {"W72": "10 W at 2.65 to 3.13, C92 2.66", "W75": "C91 2.16, C90 2.50, C92 2.61, 10 W at 2.69 to 3.21", "W76": "C93 2.21, C92 2.36, C88 2.45, 10 W at 2.70 to 3.18", "W77": "C85 2.36, 10 W at 2.70 to 3.18", "W80": "C89 2.27, C90 2.50, 10 W at 2.70 to 3.23", "W81": "N86 2.22, C88 2.53, C85 2.63, 10 W at 2.72 to 3.18", "W82": "C85 2.33, 10 W at 2.65 to 3.24", "C85": "H94 1.10, H95 1.12, N86 1.48, W82 2.33, W77 2.36, W81 2.63", "N86": "C88 1.44, C87 1.47, C85 1.48, W81 2.22", "C88": "C93 1.43, C89 1.47, N86 1.44, W76 2.45, W81 2.53", "C89": "H99 1.08, C90 1.45, C88 1.47, W80 2.27", "C90": "H100 1.08, C89 1.45, C91 1.46, W75 2.50, W80 2.50", "C91": "H101 1.09, C90 1.46, C92 1.48, W75 2.16", "C92": "H102 1.11, C93 1.46, C91 1.48, W76 2.36, W75 2.61, W72 2.66", "C93": "H103 1.08, C88 1.43, C92 1.46, W76 2.21", "H142": "H143 0.75", "H143": "H142 0.75"}, "bader_charges_e": {"W72": 0.1, "W75": 0.39, "W76": 0.34, "W77": 0.14, "W80": 0.32, "W81": 0.32, "W82": 0.16, "C85": -0.16, "N86": -1.15, "C88": 0.13, "C89": -0.21, "C90": -0.22, "C91": -0.23, "C92": -0.28, "C93": -0.2, "H142": 0.0, "H143": -0.01, "sum over the atoms from the gas": -0.01}, "work_function_eV": 2.72, "dipole_e_Å": 1.91}, {"state": "saddle 1", "is": "a saddle", "energy_eV": 0.03, "lengths_Å": {"H143–C85": 4.55, "H142–H143": 0.77, "H142–W77": 4.11, "C85–W77": 2.35, "C85–W81": 2.62, "C85–W82": 2.33, "N86–W81": 2.22, "C88–W76": 2.46, "C88–W81": 2.53, "C89–W80": 2.26, "C90–W75": 2.51, "C90–W80": 2.5, "C91–W75": 2.16, "C92–W72": 2.71, "C92–W75": 2.62, "C92–W76": 2.37, "C93–W76": 2.21}, "angles_deg": {"H142–H143–C85": 105, "W77–C85–H143": 66, "W81–C85–H143": 111, "W82–C85–H143": 136}, "imaginary_wavenumber_per_cm": 281, "bonded_neighbours_Å": {"W72": "10 W at 2.64 to 3.14", "W75": "C91 2.16, C90 2.51, C92 2.62, 10 W at 2.69 to 3.21", "W76": "C93 2.21, C92 2.37, C88 2.46, 10 W at 2.70 to 3.18", "W77": "C85 2.35, 10 W at 2.69 to 3.18", "W80": "C89 2.26, C90 2.50, 10 W at 2.70 to 3.23", "W81": "N86 2.22, C88 2.53, C85 2.62, 10 W at 2.72 to 3.18", "W82": "C85 2.33, 10 W at 2.65 to 3.24", "C85": "H94 1.10, H95 1.12, N86 1.48, W82 2.33, W77 2.35, W81 2.62", "N86": "C88 1.44, C87 1.47, C85 1.48, W81 2.22", "C88": "C93 1.43, C89 1.47, N86 1.44, W76 2.46, W81 2.53", "C89": "H99 1.08, C90 1.45, C88 1.47, W80 2.26", "C90": "H100 1.08, C89 1.45, C91 1.46, W80 2.50, W75 2.51", "C91": "H101 1.09, C90 1.46, C92 1.48, W75 2.16", "C92": "H102 1.10, C93 1.46, C91 1.48, W76 2.37, W75 2.62", "C93": "H103 1.08, C88 1.43, C92 1.46, W76 2.21", "H142": "H143 0.77", "H143": "H142 0.77"}, "bader_charges_e": {"W72": 0.1, "W75": 0.39, "W76": 0.33, "W77": 0.15, "W80": 0.32, "W81": 0.32, "W82": 0.16, "C85": -0.16, "N86": -1.15, "C88": 0.13, "C89": -0.21, "C90": -0.22, "C91": -0.23, "C92": -0.27, "C93": -0.2, "H142": -0.02, "H143": -0.06}, "work_function_eV": 2.72, "dipole_e_Å": 1.91}, {"state": "intermediate 1", "is": "a minimum", "energy_eV": -1.53, "lengths_Å": {"H143–C85": 2.88, "H142–H143": 2.69, "H142–W77": 4.14, "C85–W77": 2.3, "C85–W81": 2.81, "C85–W82": 2.42, "N86–W81": 2.25, "C88–W76": 2.45, "C88–W81": 2.51, "C89–W80": 2.29, "C90–W75": 2.53, "C90–W80": 2.47, "C91–W75": 2.16, "C92–W72": 2.72, "C92–W75": 2.62, "C92–W76": 2.4, "C93–W76": 2.22}, "bonded_neighbours_Å": {"W72": "H142 2.08, 10 W at 2.65 to 3.15", "W75": "C91 2.16, C90 2.53, C92 2.62, 10 W at 2.69 to 3.21", "W76": "C93 2.22, C92 2.40, C88 2.45, 10 W at 2.70 to 3.15", "W77": "H143 1.90, C85 2.30, 10 W at 2.71 to 3.18", "W80": "C89 2.29, C90 2.47, 10 W at 2.69 to 3.21", "W81": "N86 2.25, C88 2.51, 10 W at 2.70 to 3.19", "W82": "H94 2.04, C85 2.42, 10 W at 2.64 to 3.25", "C85": "H95 1.10, H94 1.14, N86 1.49, W77 2.30, W82 2.42", "N86": "C88 1.44, C87 1.47, C85 1.49, W81 2.25", "C88": "C93 1.43, C89 1.47, N86 1.44, W76 2.45, W81 2.51", "C89": "H99 1.08, C90 1.45, C88 1.47, W80 2.29", "C90": "H100 1.08, C89 1.45, C91 1.46, W80 2.47, W75 2.53", "C91": "H101 1.09, C90 1.46, C92 1.48, W75 2.16", "C92": "H102 1.10, C93 1.45, C91 1.48, W76 2.40, W75 2.62", "C93": "H103 1.08, C88 1.43, C92 1.45, W76 2.22", "H142": "W73 1.87, W72 2.08, W68 2.11", "H143": "W73 1.85, W77 1.90"}, "bader_charges_e": {"W72": 0.22, "W75": 0.4, "W76": 0.34, "W77": 0.41, "W80": 0.3, "W81": 0.32, "W82": 0.13, "C85": -0.11, "N86": -1.13, "C88": 0.13, "C89": -0.21, "C90": -0.22, "C91": -0.23, "C92": -0.25, "C93": -0.19, "H142": -0.5, "H143": -0.47}, "work_function_eV": 2.79, "dipole_e_Å": 1.84, "other_bonds_since_the_reactants": "W68–H142, W72–H142, W73–H142, W73–H143 and W77–H143 formed"}, {"state": "saddle 2", "is": "a saddle", "energy_eV": -0.56, "lengths_Å": {"H143–C85": 2.89, "H142–H143": 1.89, "H142–W77": 2.77, "C85–W77": 2.31, "C85–W81": 2.76, "C85–W82": 2.4, "N86–W81": 2.24, "C88–W76": 2.45, "C88–W81": 2.54, "C89–W80": 2.27, "C90–W75": 2.53, "C90–W80": 2.46, "C91–W75": 2.16, "C92–W72": 2.83, "C92–W75": 2.66, "C92–W76": 2.42, "C93–W76": 2.26}, "angles_deg": {"H142–H143–C85": 102, "W77–C85–H143": 41, "W81–C85–H143": 82, "W82–C85–H143": 108}, "imaginary_wavenumber_per_cm": 544, "bonded_neighbours_Å": {"W72": "10 W at 2.65 to 3.14", "W75": "C91 2.16, C90 2.53, C92 2.66, 10 W at 2.69 to 3.21", "W76": "H143 1.88, C93 2.26, C92 2.42, C88 2.45, 10 W at 2.73 to 3.16", "W77": "H143 1.90, C85 2.31, 10 W at 2.66 to 3.20", "W80": "C89 2.27, C90 2.46, 10 W at 2.69 to 3.22", "W81": "N86 2.24, C88 2.54, 10 W at 2.70 to 3.17", "W82": "H94 2.11, C85 2.40, 10 W at 2.65 to 3.24", "C85": "H95 1.11, H94 1.13, N86 1.49, W77 2.31, W82 2.40", "N86": "C88 1.44, C87 1.47, C85 1.49, W81 2.24", "C88": "C93 1.42, C89 1.47, N86 1.44, W76 2.45, W81 2.54", "C89": "H99 1.08, C90 1.45, C88 1.47, W80 2.27", "C90": "H100 1.08, C89 1.45, C91 1.47, W80 2.46, W75 2.53", "C91": "H101 1.09, C90 1.47, C92 1.47, W75 2.16", "C92": "H102 1.10, C93 1.44, C91 1.47, W76 2.42, W75 2.66", "C93": "H103 1.08, C88 1.42, C92 1.44, W76 2.26", "H142": "W73 1.75", "H143": "W76 1.88, W73 1.88, W77 1.90"}, "bader_charges_e": {"W72": 0.1, "W75": 0.38, "W76": 0.42, "W77": 0.38, "W80": 0.32, "W81": 0.32, "W82": 0.14, "C85": -0.13, "N86": -1.13, "C88": 0.13, "C89": -0.21, "C90": -0.23, "C91": -0.22, "C92": -0.22, "C93": -0.17, "H142": -0.39, "H143": -0.44}, "work_function_eV": 2.78, "dipole_e_Å": 1.86, "other_bonds_since_the_reactants": "W73–H142 and W73–H143 formed"}, {"state": "intermediate 2", "is": "a minimum", "energy_eV": -0.89, "lengths_Å": {"H143–C85": 2.86, "H142–H143": 1.86, "H142–W77": 1.98, "C85–W77": 2.28, "C85–W81": 2.84, "C85–W82": 2.45, "N86–W81": 2.26, "C88–W76": 2.43, "C88–W81": 2.53, "C89–W80": 2.27, "C90–W75": 2.54, "C90–W80": 2.45, "C91–W75": 2.16, "C92–W72": 2.84, "C92–W75": 2.65, "C92–W76": 2.43, "C93–W76": 2.26}, "other_bonds_since_the_reactants": "W73–H142, W73–H143, W74–H142, W76–H143 and W77–H143 formed"}, {"state": "saddle 3", "is": "a saddle", "energy_eV": 0.33, "lengths_Å": {"H143–C85": 1.42, "H142–H143": 2.07, "H142–W77": 1.91, "C85–W77": 2.34, "C85–W81": 2.84, "C85–W82": 2.38, "N86–W81": 2.27, "C88–W76": 2.42, "C88–W81": 2.52, "C89–W80": 2.29, "C90–W75": 2.53, "C90–W80": 2.43, "C91–W75": 2.15, "C92–W72": 2.78, "C92–W75": 2.61, "C92–W76": 2.42, "C93–W76": 2.23}, "angles_deg": {"H142–H143–C85": 129, "W77–C85–H143": 48, "W81–C85–H143": 89, "W82–C85–H143": 117}, "imaginary_wavenumber_per_cm": 814, "bonded_neighbours_Å": {"W72": "10 W at 2.64 to 3.13", "W75": "C91 2.15, C90 2.53, C92 2.61, 10 W at 2.70 to 3.22", "W76": "C93 2.23, C88 2.42, C92 2.42, 10 W at 2.71 to 3.19", "W77": "H143 1.74, H142 1.91, C85 2.34, 10 W at 2.68 to 3.18", "W80": "C89 2.29, C90 2.43, 10 W at 2.69 to 3.21", "W81": "N86 2.27, C88 2.52, 10 W at 2.71 to 3.17", "W82": "H94 1.84, C85 2.38, 10 W at 2.68 to 3.22", "C85": "H95 1.10, H94 1.30, N86 1.50, W77 2.34, W82 2.38", "N86": "C88 1.46, C87 1.47, C85 1.50, W81 2.27", "C88": "C93 1.43, C89 1.47, N86 1.46, W76 2.42, W81 2.52", "C89": "H99 1.08, C90 1.46, C88 1.47, W80 2.29", "C90": "H100 1.09, C89 1.46, C91 1.47, W80 2.43, W75 2.53", "C91": "H101 1.09, C90 1.47, C92 1.47, W75 2.15", "C92": "H102 1.10, C93 1.44, C91 1.47, W76 2.42, W75 2.61", "C93": "H103 1.08, C88 1.43, C92 1.44, W76 2.23", "H142": "W77 1.91, W73 1.93, W74 2.02", "H143": "W77 1.74"}, "bader_charges_e": {"W72": 0.09, "W75": 0.4, "W76": 0.36, "W77": 0.34, "W80": 0.3, "W81": 0.32, "W82": 0.19, "C85": -0.01, "N86": -1.1, "C88": 0.1, "C89": -0.21, "C90": -0.23, "C91": -0.23, "C92": -0.24, "C93": -0.18, "H142": -0.47, "H143": -0.11}, "work_function_eV": 2.72, "dipole_e_Å": 1.9, "other_bonds_since_the_reactants": "W73–H142, W74–H142 and W82–H94 formed"}, {"state": "the path's end", "is": "a minimum", "energy_eV": -1.33, "lengths_Å": {"H143–C85": 1.12, "H142–H143": 2.06, "H142–W77": 1.89, "C85–W77": 2.42, "C85–W81": 2.75, "C85–W82": 2.31, "N86–W81": 2.24, "C88–W76": 2.47, "C88–W81": 2.52, "C89–W80": 2.28, "C90–W75": 2.52, "C90–W80": 2.47, "C91–W75": 2.15, "C92–W72": 2.72, "C92–W75": 2.61, "C92–W76": 2.39, "C93–W76": 2.22}, "bonded_neighbours_Å": {"W72": "10 W at 2.64 to 3.13", "W75": "C91 2.15, C90 2.52, C92 2.61, 10 W at 2.70 to 3.22", "W76": "C93 2.22, C92 2.39, C88 2.47, 10 W at 2.71 to 3.16", "W77": "H142 1.89, H143 2.15, C85 2.42, 10 W at 2.67 to 3.21", "W80": "C89 2.28, C90 2.47, 10 W at 2.70 to 3.22", "W81": "N86 2.24, C88 2.52, 10 W at 2.70 to 3.21", "W82": "H94 1.86, C85 2.31, 10 W at 2.66 to 3.26", "C85": "H95 1.09, H143 1.12, N86 1.50, W82 2.31, W77 2.42", "N86": "C88 1.44, C87 1.46, C85 1.50, W81 2.24", "C88": "C93 1.43, C89 1.47, N86 1.44, W76 2.47, W81 2.52", "C89": "H99 1.08, C90 1.45, C88 1.47, W80 2.28", "C90": "H100 1.08, C89 1.45, C91 1.46, W80 2.47, W75 2.52", "C91": "H101 1.09, C90 1.46, C92 1.48, W75 2.15", "C92": "H102 1.10, C93 1.45, C91 1.48, W76 2.39, W75 2.61", "C93": "H103 1.08, C88 1.43, C92 1.45, W76 2.22", "H142": "W73 1.86, W77 1.89", "H143": "C85 1.12, W77 2.15"}, "bader_charges_e": {"W72": 0.11, "W75": 0.4, "W76": 0.33, "W77": 0.3, "W80": 0.31, "W81": 0.33, "W82": 0.38, "C85": -0.13, "N86": -1.13, "C88": 0.14, "C89": -0.21, "C90": -0.23, "C91": -0.23, "C92": -0.26, "C93": -0.19, "H142": -0.48, "H143": -0.02}, "work_function_eV": 2.82, "dipole_e_Å": 1.82, "other_bonds_since_the_reactants": "W65–H94, W66–H94, W73–H142, W77–H143 and W82–H94 formed, and C85–H94 parted"}, {"state": "the surface after the step", "is": "a minimum", "lengths_Å": {"H142–W77": 1.91}, "bonded_neighbours_Å": {"W72": "10 W at 2.65 to 3.13", "W75": "10 W at 2.65 to 3.19", "W76": "H142 2.05, 10 W at 2.71 to 3.15", "W77": "H142 1.91, 10 W at 2.68 to 3.18", "W80": "10 W at 2.65 to 3.17", "W81": "10 W at 2.67 to 3.15", "W82": "10 W at 2.66 to 3.18", "H142": "W77 1.91, W76 2.05, W73 2.05"}, "bader_charges_e": {"W72": 0.0, "W75": -0.05, "W76": 0.04, "W77": 0.11, "W80": -0.02, "W81": -0.07, "W82": -0.04, "H142": -0.51}, "work_function_eV": 3.19, "dipole_e_Å": 1.52, "other_bonds_since_the_reactants": "W73–H142 and W76–H142 formed"}, {"state": "the leaving gas", "is": "a molecule of C₈H₁₁N", "lengths_Å": {"H143–C85": 1.09}, "bonded_neighbours_Å": {"C85": "H94 1.09, H143 1.09, H95 1.10, N86 1.45", "N86": "C88 1.38, C87 1.45, C85 1.45", "C88": "N86 1.38, C93 1.41, C89 1.41", "C89": "H99 1.08, C90 1.39, C88 1.41", "C90": "H100 1.08, C89 1.39, C91 1.39", "C91": "H101 1.08, C92 1.39, C90 1.39", "C92": "H102 1.08, C93 1.39, C91 1.39", "C93": "H103 1.08, C92 1.39, C88 1.41", "H143": "C85 1.09"}, "bader_charges_e": {"C85": 0.42, "N86": -1.19, "C88": 0.42, "C89": -0.03, "C90": -0.01, "C91": -0.02, "C92": -0.01, "C93": -0.03, "H143": 0.0}, "homo_lumo_gap_eV": {"r²SCAN+rVV10": 4.02}}], "vibrations_at_its_top": {"method": "r²SCAN+rVV10, harmonic, with imaginary wavenumbers written as negative", "moving_atoms": "C8H12N", "zero_point_energy_less_the_reactants_eV": 0.06, "wavenumbers_per_cm": [3158, 3155, 3131, 3113, 3094, 3085, 2984, 2946, 2887, 1992, 1760, 1485, 1471, 1426, 1408, 1375, 1370, 1318, 1302, 1300, 1273, 1269, 1254, 1174, 1158, 1155, 1123, 1110, 1107, 1046, 1036, 997, 961, 909, 888, 877, 855, 850, 837, 788, 759, 717, 706, 663, 616, 586, 555, 536, 505, 480, 468, 425, 341, 294, 285, 272, 267, 228, 197, 170, 142, 129, -820]}, "positions_Å": {"saddle 3": "W72 7.73 0.52 12.61; W73 7.51 3.24 12.57; W74 7.33 6.01 12.71; W75 10.39 -1.10 12.78; W76 10.18 1.68 12.72; W77 10.08 4.41 12.64; W80 12.88 -0.01 12.70; W81 12.76 2.73 12.68; W82 12.54 5.47 12.66; C85 11.46 4.46 14.52; N86 12.21 3.19 14.84; C87 13.05 3.37 16.03; C88 11.52 1.91 14.72; C89 12.42 0.75 14.81; C90 11.80 -0.57 14.81; C91 10.35 -0.79 14.90; C92 9.55 0.44 14.70; C93 10.11 1.74 14.95; H94 12.46 5.29 14.49; H95 11.09 4.91 15.46; H96 13.75 2.55 16.13; H97 12.42 3.44 16.93; H98 13.61 4.29 15.90; H99 13.25 0.87 15.49; H100 12.39 -1.34 15.29; H101 9.99 -1.52 15.61; H102 8.49 0.35 14.97; H103 9.48 2.50 15.40; H142 8.44 4.58 13.60; H143 10.23 3.79 14.27", "the surface after the step": "W72 7.74 0.53 12.61; W73 7.56 3.23 12.61; W75 10.41 -1.07 12.62; W76 10.24 1.63 12.69; W77 10.06 4.37 12.66; W80 12.92 -0.01 12.62; W81 12.75 2.74 12.63; W82 12.54 5.44 12.62; H142 9.24 3.06 13.77"}, "notes_on_the_results": {"doubts": ["By the path's end, W65–H94, W66–H94 and W82–H94 formed, and C85–H94 parted too. The energies include that."]}}], "rates": {"about": "Rates are by transition-state theory, from each named method's energies on r²SCAN+rVV10's structures, with a value for each temperature. The spread is the range of the methods' logarithms. rev-vdW-DF2 and optB88-vdW are close kin, so their agreement shows little. Gases are ideal, with their translation, rigid rotation, symmetry number and spin. Calculated vibrations are r²SCAN+rVV10's harmonic ones, of the whole molecule and of the surface's light atoms that it engages. A small imaginary one counts as real, and any under 50 cm⁻¹ is raised to that. Every site is taken to cover 0.2 nm², to match the calculated one, to ignore its neighbours and to trap each molecule that strikes it while it's empty. Desorption follows from that by detailed balance. “At once” marks a constant over kT/h, about 10¹³ s⁻¹, where this theory fails and no spread is given. A reaction's rate is how fast an unreacted site is converted for good, if that were its only reaction. A layer's group that leaves as a molecule counts as lost only once it's in the gas. The rate includes the wait for a molecule, so it can't exceed the collisions, and methods that all reach that limit may still differ on the barrier. Tunnelling, other conformers and a weakly bound molecule's free gliding are left out, so the spread isn't the whole error. These are single steps on an ideal face, and not rates of growth.", "celsius": [150, 250, 350, 450], "gas_pressure_Pa": 10, "log10_collisions_with_a_site_per_second": [5.3, 5.2, 5.2, 5.1], "the_whole_molecule": {"vibrations": "calculated", "entropy_of_adsorption_J_per_mol_K_at_250_C_and_1_bar": -72, "desorption": {"log10_prefactor_per_second_at_250_C": 12.8, "log10_rate_constant_per_second": {"r²SCAN+rVV10": ["at once", 12.9, 12.9, 12.9], "rev-vdW-DF2": ["at once", 13.0, 13.0, 12.9], "optB88-vdW": [12.8, 12.8, 12.8, 12.7], "spread": [null, 0.2, 0.2, 0.2]}}, "log10_share_of_sites_taken_if_it_did_not_react": {"r²SCAN+rVV10": [-7.7, -7.7, -7.7, -7.7], "rev-vdW-DF2": [-7.8, -7.8, -7.8, -7.8], "optB88-vdW": [-7.5, -7.6, -7.6, -7.6], "spread": [0.3, 0.2, 0.2, 0.2]}}, "reactions": [{"equation": "C₈H₁₀N* + H₂ → PhNMe₂ + H*", "note": "Its path passes through a minimum at -1.53 eV in r²SCAN+rVV10, and its rate includes the wait there, with another state's vibrations standing in for that minimum's.", "vibrations": "calculated", "over_its_transition_state_from_the_bound_molecule": {"log10_prefactor_per_second_at_250_C": 9.9, "arrhenius_activation_energy_eV_at_250_C": {"r²SCAN+rVV10": 0.3, "rev-vdW-DF2": 0.42, "optB88-vdW": 0.56}, "log10_rate_constant_per_second": {"r²SCAN+rVV10": [6.3, 7.0, 7.4, 7.8], "rev-vdW-DF2": [4.9, 5.9, 6.5, 7.0], "optB88-vdW": [3.2, 4.5, 5.3, 5.9], "spread": [3.1, 2.5, 2.1, 1.9]}}, "log10_chance_that_a_colliding_molecule_reacts_before_it_leaves": {"r²SCAN+rVV10": [-22.6, -17.3, -13.8, -11.2], "rev-vdW-DF2": [-18.9, -14.3, -11.3, -9.1], "optB88-vdW": [-15.6, -11.7, -9.0, -7.3], "spread": [7.0, 5.6, 4.8, 3.9]}, "log10_rate_per_site_per_second": {"r²SCAN+rVV10": [-25.1, -16.2, -10.3, -6.4], "rev-vdW-DF2": [-19.0, -11.3, -6.4, -4.0], "optB88-vdW": [-15.1, -8.2, -4.0, -2.2], "spread": [10.0, 8.0, 6.3, 4.2]}}]}, "notes_on_the_results": {"doubts": ["The layer is crowded, in that its weakest molecule gains 0.9 eV less than a lone one in r²SCAN+rVV10. Any one molecule's loss can relieve that, so a fast loss may only thin the layer.", "At the end of the path of C₈H₁₀N* + H₂ → PhNMe₂ + H*, what should leave has one of its H atoms on the metal. So that state isn't the equation's products, and no energy is given for those on the surface."]}, "run_times": ["r²SCAN+rVV10 relaxation, with the learned potential PET-MAD choosing the steps, 7 runs (123 to 143 atoms): 238 to 939 s each on 16 vCPUs (AMD EPYC, Intel Xeon).", "r²SCAN+rVV10 single point, with a search for lower electronic states, 14 runs (123 to 143 atoms): 773 to 2,891 s each on 16 vCPUs (AMD EPYC, Intel Xeon).", "r²SCAN+rVV10 relaxation of a molecule in the DFT code, with the learned potential PET-MAD choosing the steps, 2 runs (2 to 20 atoms): 15 to 90 s each on 8 vCPUs (AMD EPYC, Intel Xeon).", "r²SCAN+rVV10 single point of a molecule in the DFT code, with a search for lower electronic states, 2 runs (2 to 20 atoms): 15 to 118 s each on 8 vCPUs (AMD EPYC, Intel Xeon).", "search for the step's paths with the learned potential PET-MAD and D3(BJ) (143 atoms): 3,481 s on 32 vCPUs (Intel Xeon).", "r²SCAN+rVV10 search for saddles and their ends in the DFT code, with the learned potential PET-MAD choosing the steps, 3 runs (143 atoms): 5,012 to 10,663 s each on 16 vCPUs (AMD EPYC, Intel Xeon).", "anneals by molecular dynamics, and relaxations with a learned potential, and not DFT (123 atoms): 70 s on one shared H100.", "rev-vdW-DF2 single point of a molecule in the DFT code, with a search for lower electronic states, 2 runs (2 to 20 atoms): 9 to 80 s each on 8 vCPUs (AMD EPYC, Intel Xeon).", "optB88-vdW single point of a molecule in the DFT code, with a search for lower electronic states, 2 runs (2 to 20 atoms): 10 to 21 s each on 8 vCPUs (AMD EPYC).", "RPBE single point of a molecule in the DFT code, with a search for lower electronic states, 2 runs (2 to 20 atoms): 5 to 12 s each on 8 vCPUs (AMD EPYC).", "rev-vdW-DF2 single point, with a search for lower electronic states (141 atoms): 445 s on 16 vCPUs (AMD EPYC).", "optB88-vdW single point, with a search for lower electronic states (141 atoms): 541 s on 16 vCPUs (AMD EPYC).", "RPBE single point, with a search for lower electronic states (141 atoms): 1,252 s on 16 vCPUs (Intel Xeon).", "rev-vdW-DF2 single points on 7 structures in the DFT code, with a search for lower electronic states (143 atoms): 8,820 s on 16 vCPUs (Intel Xeon).", "optB88-vdW single points on 7 structures in the DFT code, with a search for lower electronic states (143 atoms): 5,004 s on 16 vCPUs (Intel Xeon).", "RPBE single points on 7 structures in the DFT code, with a search for lower electronic states (143 atoms): 4,162 s on 16 vCPUs (AMD EPYC).", "r²SCAN+rVV10 force constants by finite differences in the DFT code, 8 runs (123 to 143 atoms): 283 to 9,986 s each on 16 vCPUs (AMD EPYC, Intel Xeon).", "r²SCAN+rVV10 force constants by finite differences in the DFT code, 2 runs (2 to 20 atoms): 29 to 568 s each on 8 vCPUs (AMD EPYC)."]}